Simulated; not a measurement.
{"formula": "Sc6C2ON2", "space_group": "C2/m", "property": "plasma frequency and Fermi velocity", "method": {"name": "r²SCAN", "program": "The DFT code and BoltzTraP2 26.3.1", "known_error": "In our tests on 28 metals, its plasma frequencies missed the measured ones by 13% in the median and were mostly too high, most of all in the magnets Fe and FeSn, at 1.7 and 2.6 times the measured."}, "notes": ["BoltzTraP2 interpolated the bands from 424 irreducible k-points. The sums over the Fermi surface are at 300 K, without spin–orbit coupling. The plasma frequency is Drude's, unscreened. All electrons are taken to have one mean free path λ, which isn't calculated. Correlations that make electrons heavier are left out."], "caution": "Some of these results are doubtful; see the notes after them.", "values": {"plasma_frequency_eV": 1.35, "rms_fermi_velocity_1e5_m_per_s": 2.04, "resistivity_times_mean_free_path_1e-16_ohm_m2": 66.1, "lowest_plasma_frequency_eV": 1.28, "highest_plasma_frequency_eV": 1.46, "resistivity_times_mean_free_path_along_best_axis_1e-16_ohm_m2": 51.5, "resistivity_times_mean_free_path_along_worst_axis_1e-16_ohm_m2": 83.4}, "structure": {"cell": {"a": 5.626, "b": 9.732, "c": 5.587, "beta": 109.45}, "sites": [["Sc", "4i", 0.2377, 0, 0.763], ["Sc", "8j", 0.2457, 0.1773, 0.2497], ["C", "4g", 0, 0.3345, 0], ["O", "2a", 0, 0, 0], ["N", "4h", 0, 0.1653, 0.5]], "relaxed_in": "r²SCAN", "starting_structure": "a calculated one from the Alexandria database"}, "ground_state": {"method": "r²SCAN", "program": "dft", "energy_above_hull_meV_per_atom": 13, "magnetic_order": "none"}, "notes_on_the_results": {"notes": ["The plasma frequency is 1.46 eV at 11° from c, 1.29 along b and 1.28 at 11° from the normal to the bc plane, with a root mean square of 1.35. On their own k-mesh, these sums have 0.22 states per eV and atom at the Fermi level.", "The resistivity times λ is 51.5 × 10⁻¹⁶ Ω m² at 3° from the normal to the ab plane, 71.6 along b and 83.4 at 3° from a, with a harmonic mean of 66.1.", "In this method it has few carriers, whose number rests on a slight overlap of the bands, so these figures are only rough."]}, "run_times": {"this_property": ["r²SCAN single point with band energies, 3 runs (11 atoms, 288 k-points): from 11 s (bands at 159 k-points) to 15 s (bands at 424 k-points) on 16 vCPUs (AMD EPYC), summing to 39 s.", "BoltzTraP2, band interpolation and Boltzmann transport, 2 runs (11 atoms, 3 bands): 2 s (159 irreducible k-points) and 3 s (424 irreducible k-points) on 4 vCPUs (AMD EPYC).", "Together these used 11 vCPU-minutes."]}}